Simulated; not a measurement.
{"formula": "AgTe2S4", "space_group": "C2/m", "property": "electric field gradients and quadrupole couplings", "method": {"name": "r²SCAN+rVV10", "program": "dft", "known_error": "In our tests on 74 crystals, 83 quadrupole couplings of various elements lay typically 10% from the measured ones, and within 25% four times in five, though small ones can be far off."}, "notes": ["The gradients are for atoms at rest. Vzz is the tensor's principal value of largest size. A coupling is the size of eQVzz/h, for the isotope's tabulated quadrupole moment Q (Stone, IAEA, INDC(NDS)-0833, 2021). A site's number counts its element's sites in the structure's order.", "Spin–orbit coupling is left out, which can move the gradients at and beside Te. In our tests it moved some heavy elements' by next to nothing, and Bi's in Bi₂Se₃ by over half.", "The remaining notes are on the crystal's structure and ground state.", "r²SCAN+rVV10 puts Cu's and Ag's filled d levels too high, so such a compound's gap is typically 0.6 to 1.1 eV too narrow, and can close."], "caution": "Some of these results are doubtful; see the notes after them.", "values": {"sites": {"Ag": {"Vzz_1e21_V_per_m2": 16.6, "asymmetry": 0.6}, "Te1": {"Vzz_1e21_V_per_m2": -7.47, "asymmetry": 0.24}, "Te2": {"Vzz_1e21_V_per_m2": -116, "asymmetry": 0.01}, "Te3": {"Vzz_1e21_V_per_m2": -8.28, "asymmetry": 0.72}, "S1": {"Vzz_1e21_V_per_m2": 2.94, "asymmetry": 0.46, "Vzz_axis": "along a", "isotope": "33S", "quadrupole_coupling_size_MHz": 4.94, "highest_NQR_line_MHz": 2.55}, "S2": {"Vzz_1e21_V_per_m2": -5.94, "asymmetry": 0.21, "Vzz_axis": "at 27° to its shortest bond (to Ag)", "isotope": "33S", "quadrupole_coupling_size_MHz": 9.97, "highest_NQR_line_MHz": 5.02}, "S3": {"Vzz_1e21_V_per_m2": 3.88, "asymmetry": 0.67, "Vzz_axis": "at 83° to its shortest bond (to Ag)", "isotope": "33S", "quadrupole_coupling_size_MHz": 6.51, "highest_NQR_line_MHz": 3.49}}}, "structure": {"cell": {"a": 14.008, "b": 7.582, "c": 7.349, "beta": 110.97}, "sites": [["Ag", "4i", 0.4378, 0, 0.7878], ["Te", "2a", 0, 0, 0], ["Te", "2c", 0, 0, 0.5], ["Te", "4e", 0.25, 0.25, 0], ["S", "4i", 0.2041, 0, 0.2188], ["S", "4i", 0.263, 0, 0.7604], ["S", "8j", 0.0453, 0.2441, 0.7782]], "relaxed_in": "r²SCAN+rVV10", "starting_structure": "a calculated one from the Alexandria database"}, "ground_state": {"method": "r²SCAN+rVV10", "program": "dft", "energy_above_hull_meV_per_atom": 133, "magnetic_order": "none"}, "notes_on_the_results": {"notes": ["By Löwdin's projections, S1's p orbital along the axis of Vzz holds 1.45 electrons, and the two across it 1.54 each on average; S2's p orbital along the axis of Vzz holds 1.69 electrons, and the two across it 1.48 each on average; S3's p orbital along the axis of Vzz holds 1.45 electrons, and the two across it 1.57 each on average. These counts move charge from anions to cations, so they compare only between sites with like neighbours, and to about 0.03 electron. In our tests such counts followed large changes of a gradient, but not always those of about 10%.", "At Ag, Te1, Te2 and Te3, a coarser mesh of k-points may change the gradient by up to a quarter, or by 0.04 × 10²¹ V/m² where it is small."]}, "run_times": {"this_property": ["r²SCAN+rVV10 single point with electric field gradients, 2 runs (14 atoms): 17 s (245 k-points) and 22 s (576 k-points) on 16 vCPUs (AMD EPYC).", "r²SCAN+rVV10 single point (14 atoms, 245 k-points): 23 s on 16 vCPUs (AMD EPYC).", "Together these used 17 vCPU-minutes."]}}